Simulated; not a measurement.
{"formula": "TlAg3TiTe4", "space_group": "P-43m", "property": "relaxed structure and formation energy", "method": {"name": "r²SCAN+rVV10", "program": "our DFT code"}, "notes": ["A learned potential took the relaxation's first steps, and DFT finished it. No distortion of lower symmetry was looked for, except any that an order of spins or orbitals brings, so the crystal may be unstable against one.", "The values with spin–orbit coupling rest on a further run, with no atom moved. All the others leave it out. In our tests on six compounds, our DFT code and VASP differed by 0.01 eV per atom on average in the coupling's effect on the formation energy.", "The hull is built from a list of measured and predicted phases of these elements, in the same method. Most of those were relaxed by a learned potential and then loosely by DFT, which in a few left the potential's cell as it was.", "In our tests the cohesive energies of 22 transition metals missed by 0.4 eV per atom on average, and a compound carries its elements' errors in proportion.", "Without spin–orbit coupling, which lowers free atoms of Tl, Pb, Bi and Po, the cohesive energy is too high.", "The formation energy is relative to hcp Tl, fcc Ag, ω-Ti (lower in r²SCAN+rVV10 than its usual form) and trigonal Te.", "Our list of phases has no other structure of this formula, so none was compared.", "r²SCAN+rVV10 puts Cu's and Ag's filled d levels too high, so such a compound's gap is typically 0.6 to 1.1 eV too narrow, and can close.", "With spin–orbit coupling a gap in r²SCAN+rVV10 is usually too narrow, so it needn't be nearer the real one than the gap without."], "values": {"formation_energy_eV_per_atom": -0.307, "energy_above_hull_meV_per_atom": 85, "cohesive_energy_eV_per_atom": 3.28, "band_gap_eV": 1.29, "gap_is_direct": false, "least_direct_gap_eV": 1.62, "density_g_per_cm3": 6.07, "volume_Å3_per_atom": 33.0, "magnetic_order": "none", "formation_energy_with_spin_orbit_eV_per_atom": -0.288, "band_gap_with_spin_orbit_eV": 1.11, "least_direct_gap_with_spin_orbit_eV": 1.56, "dimensions_of_bonding": 3, "is_polar": false, "nearest_neighbours_Å": {"Ti–Te": 2.63, "Ag–Te": 2.81, "Tl–Te": 3.15}, "neighbours": {"Tl": "4 Te at 3.15 Å [TlTe₄ tetrahedron]", "Ag": "4 Te at 2.81 Å and 2 Ti at 3.34 Å [AgTe₄ tetrahedron, angles 99 to 115°]", "Ti": "4 Te at 2.63 Å and 6 Ag at 3.34 Å [TiTe₄ tetrahedron]", "Te": "1 Ti at 2.63 Å, 3 Ag at 2.81 Å and 1 Tl at 3.15 Å"}, "lowest_mixture_of_other_formulas": [{"formula": "Tl4Ag18Te11", "space_group": "I4mm", "share_of_atoms": 0.524, "formation_energy_eV_per_atom": -0.154, "structure_is_from": "the Materials Project"}, {"formula": "TiTe2", "space_group": "P-3m1", "share_of_atoms": 0.333, "formation_energy_eV_per_atom": -0.83, "structure_is_from": "the Materials Project"}, {"formula": "TlAgTe", "space_group": "Pnma", "share_of_atoms": 0.143, "formation_energy_eV_per_atom": -0.243, "structure_is_from": "the Materials Project"}], "energy_above_that_mixture_meV_per_atom": 85}, "structure": {"cell": {"a": 6.672}, "sites": [["Tl", "1a", 0, 0, 0], ["Ag", "3c", 0, 0.5, 0.5], ["Ti", "1b", 0.5, 0.5, 0.5], ["Te", "4e", 0.2726, 0.2726, 0.2726]], "relaxed_in": "r²SCAN+rVV10", "before_relaxation": {"source": "a calculated one from the Open Quantum Materials Database", "space_group": "P-43m", "cell": {"a": 6.715}, "sites": [["Tl", "1a", 0, 0, 0], ["Ag", "3c", 0, 0.5, 0.5], ["Ti", "1b", 0.5, 0.5, 0.5], ["Te", "4e", 0.2732, 0.2732, 0.2732]]}}, "notes_on_the_results": {"notes": ["Through its 4 Te, Tl shares corners with 12 Ag and 4 Ti. Through its 4 Te, Ag shares edges with 2 Ti, and corners with 4 Tl and 8 Ag (Ag–Te–Ag 114°). Through its 4 Te, Ti shares edges with 6 Ag, and corners with 4 Tl.", "No moments survive from a start with parallel spins.", "The band gap is indirect, from R to X. The least direct gap lies at M."], "on_the_method": {"known_error": "On compounds with a large volume per atom in our tests, it missed measured formation enthalpies by 0.06 eV per atom and volumes by 1.7% on average. Its competing phases and elements may have used any of our builds. Put on one zero, their energies agreed within 0.13 meV per atom in nine of ten, but about one magnetic run in fifty ended in another state."}}, "run_times": {"relaxation_and_ground_state": ["The learned potential PET-MAD, first guess at the structure, which DFT may not use (9 atoms): 14 s on 4 vCPUs (AMD EPYC).", "Our DFT code, r²SCAN+rVV10 single point, 3 runs (9 atoms): from 4 s (3×3×3 k-mesh) to 15 s (128 k-points) on 4 vCPUs, summing to 33 s.", "Our DFT code, r²SCAN+rVV10 relaxation (9 atoms, 32 k-points, 5 steps): 15 s on 4 vCPUs (AMD EPYC).", "Our DFT code, r²SCAN+rVV10 single point with band energies, 2 runs (9 atoms, 32 k-points): 6 s (bands at 10 k-points) and 19 s (bands at 19 k-points) on 4 vCPUs.", "Our DFT code, r²SCAN+rVV10+SOC single point with band energies, 2 runs (9 atoms, 3×3×3 k-mesh): 6 s (with a search for the band edges over many further k-points) and 8 s (bands at 8 k-points) on 16 vCPUs (AMD EPYC).", "Together these used 9.5 vCPU-minutes."]}}